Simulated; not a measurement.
{"formula": "CrIr2Pd", "space_group": "R-3m", "property": "magnetocrystalline anisotropy and orbital moments", "method": {"name": "r²SCAN with spin–orbit coupling, in the projected form, by second variation, summed by tetrahedra", "program": "dft", "known_error": "On 20 ferromagnetic metals in our tests, given their measured structures and orders, it had the measured easy direction for 16 and the anisotropy constant within a factor of two for 10, but another order can reverse its sign. r²SCAN has no unique form for spins that can tilt. On 60 random magnets with small cells, in the DFT code but with smearing, older PAW data and coarser k-meshes, the spin–orbit part in its multicollinear form, which we trust less, differed from the projected form's by a median of 21%, and had the other sign for 6. In the projected form, second variation came within 10% of self-consistent runs for 56 of the 58 of those that had both."}, "notes": ["With so heavy an element, second variation can be a third off a self-consistent result.", "The anisotropy is for 0 K, and includes the dipolar energy. We haven't tested the orbital moments against measurements.", "The remaining notes are on the crystal's structure and ground state.", "r²SCAN puts the magnetic metals Cr, Fe and Co too low in energy beside many of their compounds, so one that has been made can seem unstable, most of all where that element is among its competing phases.", "r²SCAN can give a metal moments that are too large, or that the real one lacks, and can choose the wrong order."], "caution": "The crystal's structure or ground state is in some doubt; see the notes after the results.", "values": {"anisotropy_constant_MJ_per_m3": 0.61, "anisotropy_energy_meV_per_magnetic_atom": 0.22, "easy_axis": "[0.50 1 0.01]", "hard_axis": "[0.50 1 −0.58]", "direction_is_clear_of_the_k_point_error": true, "orbital_moments_μB": {"spins along [0.50 1 0.01]": {"Cr": 0.086, "Ir": 0.032}, "spins along a": {"Cr": 0.094, "Ir": 0.032}}}, "structure": {"cell": {"a": 2.716, "c": 26.403}, "sites": [["Cr", "3a", 0, 0, 0], ["Ir", "6c", 0, 0, 0.2555], ["Pd", "3b", 0, 0, 0.5]], "relaxed_in": "r²SCAN", "starting_structure": "a calculated one from the Alexandria database"}, "ground_state": {"method": "r²SCAN", "program": "dft", "energy_above_hull_meV_per_atom": 109, "magnetic_order": "antiferromagnetic"}, "notes_on_the_results": {"notes": ["In the calculated order, spins are opposed in 2/3 of the Cr–Cr pairs at 2.72 Å. The real crystal's pattern can be another.", "Spin–orbit coupling is added to the collinear state by second variation. In r²SCAN the spin moments within atomic spheres are Cr ±2.35, Ir ±0.09 μB.", "The easiest direction is [0.50 1 0.01]. Spins along a cost 0.216 meV per magnetic atom more, and along [0.50 1 −0.58], the hardest, 2.902. The barrier between the first two is K = 0.61 MJ/m³, to within about 0.25 from the k-points and how they are summed. The order has less symmetry than the crystal, and this is for the domain whose spins are reversed by the shortest step along [110] and kept by that along a.", "In meV per magnetic atom, the energy along a less that along [0.50 1 0.01] is made of +0.47 from spin–orbit coupling in second variation with smearing, −0.18 from removing the smearing and −0.08 from the dipolar fields between the atoms (without a sample's shape). Half the change in each element's spin–orbit energy is Cr +0.00, Ir +0.22, Pd +0.29. That splits what two elements cause together equally between them, and would add up to the first part if second order were exact.", "Orbital moments are means over a site's atoms, projected on orthogonalised (Löwdin) atomic orbitals, in second variation, and positive where parallel to the atom's spin.", "The dipolar part is summed over the spin density of the run without spin–orbit coupling. It leaves out each atom's field on itself, taking an atom to be all the points that lie nearest to it. With touching spheres as the atoms, it would be −0.081 meV per magnetic atom, in place of −0.080.", "In its projected form, r²SCAN sees the spin density only along the direction that is being tested, so a tilt of the spins away from that direction has no exchange field.", "The finest k-mesh has 10,935 points. The directions' energies are summed on it by tetrahedra, which have no smearing but converge more slowly with the k-mesh. The density, the spin and orbital moments and the elements' shares have a Gaussian smearing of 0.1 eV. The PAW data and the cutoff, of 627 eV, are the defaults of the DFT code.", "The remaining notes are on the crystal's structure and ground state.", "In its magnetic order, a distortion strains the crystal by up to 0.8% and shifts atoms by up to 0.02 Å, which is averaged out in the structure that is given."]}, "run_times": {"this_property": ["r²SCAN single point (8 atoms, 405 k-points, spin-polarised): 86 s on 8 vCPUs (Intel Xeon).", "NumPy and SciPy, dipolar sum over the spin density: 4 s on 8 vCPUs (Intel Xeon).", "r²SCAN single point with force-theorem magnetic anisotropy, continued from the converged state, 2 runs (8 atoms, 405 k-points, spin-polarised): 7.6 min (3,240-point k-mesh for the non-self-consistent bands) and 15 min (10,935-point k-mesh for the non-self-consistent bands) on 8 vCPUs (Intel Xeon).", "Together these used 3.3 vCPU-hours."]}}